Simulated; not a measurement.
{"formula": "LaNbO4", "space_group": "I4_1/a", "property": "point defect", "of": {"defect": "Mg on La's site"}, "method": {"name": "HSE06 supercell at one k-point, with the atoms held where r²SCAN left them after a search in PBEsol, and corrected for its size", "program": "VASP 6.6.1, with our DFT code for the band gap and the permittivities, and pydefect 0.10.1 for the correction", "known_error": "Only two deep acceptors' levels were checked, which were 0.06 and 0.13 eV deeper than measured."}, "notes": ["Charges from +3 to −1 were calculated, in a supercell of 60 atoms whose images lie 10.3 Å apart. There, at one mean-value k-point, away from Γ, VASP relaxed 14 defect structures with PBEsol, and then, with r²SCAN, the best at each charge that the defect held. A relaxation stops, often at its first step in the second functional, once it is predicted to gain under 4 meV more in the first or 8 meV in the second, and that gain is counted. One that runs out of steps may have up to 50 meV left. The size correction (after Kumagai and Oba) uses a static permittivity of 13.6 to 18.4 by axis.", "In such a compound of Nb, HSE06's gap may be too wide as well as too narrow, and the levels' depths err with it.", "The remaining notes are on the crystal's structure and ground state.", "In a wide-gap oxide of Ti, V, Nb, Ta, Mo or W, the gap in r²SCAN is typically 0 to 15% below the measured edge of absorption, by our tests."], "caution": "Some of these results are doubtful; see the notes after them.", "structure": {"origin_choice": 2, "cell": {"a": 5.406, "c": 11.625}, "sites": [["La", "4a", 0, 0.25, 0.125], ["Nb", "4b", 0, 0.25, 0.625], ["O", "16f", 0.1609, 0.0067, 0.7109]], "relaxed_in": "r²SCAN", "starting_structure": "a calculated one from the Materials Project"}, "values": {"host_band_gap_eV": 5.78, "stable_charges": [2, 1, -1], "transition_levels": [{"charges": "+2/+1", "above_valence_band_eV": 1.07, "below_conduction_band_eV": 4.71}, {"charges": "+1/-1", "above_valence_band_eV": 1.26, "below_conduction_band_eV": 4.52}]}, "ground_state": {"method": "r²SCAN", "program": "our DFT code", "energy_above_hull_meV_per_atom": 0, "magnetic_order": "none"}, "notes_on_the_results": {"notes": ["VASP then ran HSE06 on five of the defect's structures and on the perfect cell, with the atoms held. Those are the states that were stable in r²SCAN or might become so, and the hybrid hasn't tested any other charge. The valence-band top is the perfect cell's highest level, moved by r²SCAN's step from its k-point to the true top, and the gap of 5.8 eV is HSE06's by our DFT code.", "As the Fermi level rises through the gap, the defect's charge goes from +2 to +1, then −1. (+2/+1) lies 1.07 eV above the valence-band top and 4.71 eV below the conduction-band bottom. (+1/−1) lies 1.26 eV above the valence-band top and 4.52 eV below the conduction-band bottom. It takes more than one electron at once (negative U), and there the charge 0 lies 0.47 eV higher.", "Counting from the valence-band top, the study from r²SCAN's energies, in the same gap, has (+2/+1) at 1.05 eV; (+1/−1) at 1.16 eV.", "At a charge of −1, it has 5 O at 2.09 to 2.44 Å, where La had 8 O at 2.51 Å (of which 3 O are now 2.72 to 2.93 Å away), and lies 0.4 Å off the site. At a charge of +1, it has 7 O at 2.06 to 2.69 Å, where La had 8 O at 2.51 Å (of which 1 O is now 2.86 Å away), and lies 0.5 Å off the site, and one O atom has moved 1.0 Å off its site. At a charge of +2, with one unpaired electron and 88% of the atoms' spin on two O, it has 6 O at 2.02 to 2.64 Å, where La had 8 O at 2.51 Å (of which 2 O are now 2.75 to 2.90 Å away), and lies 0.6 Å off the site, and 2 O atoms have moved 0.8 to 0.9 Å off their sites.", "At a charge of +2, HSE06 leaves a force of 2.1 eV/Å, net of any in the perfect cell, on an atom, so that state might gain up to some tenths of an eV by relaxing.", "Places off the site weren't searched at a charge of −1, and so small an ion may lie lower at one. This Mg has no valence electron left to give once the defect's charge is −1, so at +1 the further holes are on the host's atoms, some of which may have formed a new bond. Only the nearest neighbours are listed, so longer bonds may be left out."]}, "run_times": {"this_property": ["Our DFT code, r²SCAN single point (12 atoms, 75 k-points): 7 s on 4 vCPUs (AMD EPYC).", "Our DFT code, HSE06 single point with band energies (12 atoms, 32 k-points, bands at 4 k-points): 38 s on 16 vCPUs (AMD EPYC).", "Our DFT code, r²SCAN single point with band energies (12 atoms, 128 k-points, bands at 4 k-points): 9 s on 4 vCPUs (AMD EPYC).", "Our DFT code, r²SCAN DFPT Γ-point phonons, permittivity and Born charges with their ground state (12 atoms, 75 k-points, further k-points of its own for the field's response): 29 s on 16 vCPUs (AMD EPYC).", "pydefect, finite-size charge corrections, 27 runs: 2 to 4 s each on 4 vCPUs (AMD EPYC), summing to 75 s.", "Its runs, timed or not, include those on the perfect crystal, and the semilocal search for the defect's structures."]}}